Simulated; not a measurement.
{"formula": "Rb2SrCd2O4", "space_group": "C2/m", "property": "effective masses", "method": {"name": "r²SCAN without spin–orbit coupling or phonons, as the bare bands' conductivity masses, averaged over each edge's carriers at 300 K", "program": "The DFT code and BoltzTraP2 26.3.1", "known_error": "We have no test on bands as narrow as its holes', whose masses depend strongly on the functional, and whose real carriers often hop as small polarons, while in our tests the electrons' masses of 12 semiconductors were 8% off HSE06's."}, "notes": ["A carrier's mass is the harmonic mean over directions.", "The distance to the next band is the least at one k-point, among the states within 0.1 eV of the edge.", "The remaining notes are on the crystal's structure and ground state.", "The gap of an oxide of Zn, Cd, In or tetravalent Sn in r²SCAN is often half the real one."], "values": {"electron_mass_mₑ": 0.45, "electron_masses_by_direction_mₑ": {"at 21° from the normal to the ab plane": 0.29, "along [10−1]": 0.6, "along b": 0.66}, "electron_density_of_states_mass_mₑ": 0.47, "effective_density_of_conduction_states_at_300_K_per_cm3": 8.1e+18, "conduction_bottom_at": "Γ", "distance_to_the_next_conduction_band_eV": 2.38, "hole_mass_mₑ": 4.2, "hole_masses_by_direction_mₑ": {"along b": 3.2, "along [10−1]": 3.4, "at 22° from the normal to the ab plane": 9.7}, "hole_density_of_states_mass_mₑ": 9.5, "effective_density_of_valence_states_at_300_K_per_cm3": 7.3e+20, "valence_top_at": "Γ", "distance_to_the_next_valence_band_eV": 0.0}, "structure": {"cell": {"a": 13.118, "b": 3.797, "c": 9.3, "beta": 129.26}, "sites": [["Rb", "4i", 0.1758, 0, 0.7821], ["Sr", "2a", 0, 0, 0], ["Cd", "4i", 0.3697, 0, 0.6289], ["O", "4i", 0.2184, 0, 0.3334], ["O", "4i", 0.4387, 0, 0.118]], "relaxed_in": "r²SCAN", "starting_structure": "a calculated one from the Alexandria database"}, "ground_state": {"method": "r²SCAN", "program": "dft", "energy_above_hull_meV_per_atom": 0, "magnetic_order": "none"}, "run_times": {"this_property": ["r²SCAN single point with band energies, 2 runs (9 atoms, 60 k-points): 12 s (bands at 88 k-points) and 12 s (bands at 1 k-point) on 4 vCPUs.", "r²SCAN single point with band energies, 4 runs (9 atoms, 60 k-points): from 5 s to 27 s (both of those: bands at 320 k-points) on 16 vCPUs, summing to 67 s.", "BoltzTraP2, band interpolation and Boltzmann transport (9 atoms, 6 bands, 608 irreducible k-points): 8 s on 4 vCPUs (AMD EPYC).", "Together these used 20 vCPU-minutes."]}}